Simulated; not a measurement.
{"material": "Rh(111) on TiAl-ended Ti₃AlC(111) (antiperovskite structure)", "family": "metal films on ceramics with which they would react", "design": {"metal": "Rh(111)", "substrate": "Ti3AlC(111):TiAl"}, "interface": "Rh(111) on TiAl-ended Ti₃AlC(111) (antiperovskite structure)", "metal_structure": "fcc", "model": "A clean film on a clean face, at 0 K. It is strained to a common cell with at least six of its atoms to a layer, and never to a smaller one or a multiple of that, even where the two lattices match, so it usually meets the face at many different sites. The work of adhesion is the work to part them, or twice the metal's surface energy if that is less. The contact angle follows from it by the Young–Dupré equation.", "method": "r²SCAN+rVV10 with PAW at 450 eV, in the DFT code. The learned potential PET-MAD searched for the face's reconstruction and the film's placing, and DFT relaxed the lowest that it found, with the ceramic's lower half held and the film's outer layers rigid. There is no dipole correction. Each material's crystal and surface energy, and an insulator's band edges, were calculated once beforehand, and aren't among this design's timed runs.", "check_against_measurements": {"summary": "This method failed its check. On 45 pairs that would react, changes in the work of adhesion were 1.3 J/m² from those of liquid drops, mostly read at second hand, where 0.45 was allowed and predicting none gives 0.94. Under half of the large changes had the right sign. The drops' works were divided by 0.78, for temperature. A real drop lies on the products of its reaction, while this film lies on the unreacted crystal. The angle was not scored, and the height and any barrier are unchecked.", "properties": {}}, "warnings": ["This face's ending names its highest atoms, or an ionic crystal's highest cation, which needn't make up its whole outer plane."], "caution": "Some of these results are doubtful; see the notes after them.", "work_of_adhesion_J_per_m2": 5.34, "work_to_part_J_per_m2": 5.95, "work_to_part_before_sides_relax_J_per_m2": 6.53, "work_to_part_by_PET_MAD_J_per_m2": 5.12, "given_back_as_sides_relax_J_per_m2": {"film": 0.51, "ceramic": 0.07}, "contact_angle_degrees": 0, "metal_surface_energy_J_per_m2": 2.67, "ceramic_surface_energy_mean_of_both_faces_J_per_m2": 2.89, "first_layer_above_highest_ceramic_atom_angstrom": 2.02, "first_layer_to_nearest_ceramic_atom": {"Rh–Ti": {"least_angstrom": 2.38, "mean_angstrom": 2.59, "film_atoms": 16, "film_atoms_near_the_least": 15, "near_means_within_angstrom": 0.35}, "Rh–Al": {"least_angstrom": 2.45, "mean_angstrom": 3.08, "film_atoms": 16, "film_atoms_near_the_least": 7, "near_means_within_angstrom": 0.35}, "Rh–C": {"least_angstrom": 3.48, "mean_angstrom": 4.02, "film_atoms": 16, "film_atoms_near_the_least": 3, "near_means_within_angstrom": 0.35}}, "in_the_top_angstrom_of_a_cell_of_the_bare_face": "1 Al and 3 Ti", "area_angstrom2": 89.9, "film_principal_strains": [-0.0489, -0.0489], "angle_as_laid_between_film_shortest_in_plane_bond_and_face_shortest_repeat_degrees": 30.0, "k_mesh": [3, 3, 1], "crystals": ["Ti₃AlC is indexed in Pm-3m, with a = 4.160 Å, as DFT relaxed it. It started from the Materials Project's entry mp-3271, which PET-MAD relaxed first."], "structure_relaxed_by_PET_MAD": {"cell_angstrom": [[0.0, 10.191, 0.0], [-8.826, 5.095, 0.0], [0.0, 0.0, 28.288]], "elements": ["Ti", "Ti", "Ti", "Ti", "Ti", "Ti", "Ti", "Ti", "Ti", "Al", "Al", "Al", "C", "C", "C", "Ti", "Ti", "Ti", "Ti", "Ti", "Ti", "Ti", "Ti", "Ti", "Al", "Al", "Al", "C", "C", "C", "Ti", "Ti", "Ti", "Ti", "Ti", "Ti", "Ti", "Ti", "Ti", "Al", "Al", "Al", "C", "C", "C", "Ti", "Ti", "Ti", "Ti", "Ti", "Ti", "Ti", "Ti", "Ti", "Al", "Al", "Al", "C", "C", "C", "Rh", "Rh", "Rh", "Rh", "Rh", "Rh", "Rh", "Rh", "Rh", "Rh", "Rh", "Rh", "Rh", "Rh", "Rh", "Rh", "Rh", "Rh", "Rh", "Rh", "Rh", "Rh", "Rh", "Rh", "Rh", "Rh", "Rh", "Rh", "Rh", "Rh", "Rh", "Rh", "Rh", "Rh", "Rh", "Rh", "Rh", "Rh", "Rh", "Rh", "Rh", "Rh", "Rh", "Rh", "Rh", "Rh", "Rh", "Rh", "Rh", "Rh", "Rh", "Rh", "Rh", "Rh", "Rh", "Rh", "Rh", "Rh", "Rh", "Rh", "Rh", "Rh", "Rh", "Rh"], "positions_angstrom": [[-1.495, 0.844, 13.712], [-4.414, 5.954, 13.675], [-7.378, 11.052, 13.909], [-2.939, 3.371, 13.906], [-5.876, 8.464, 13.714], [-0.019, 8.48, 13.676], [-4.401, 11.028, 13.679], [-7.328, 5.938, 13.909], [-1.465, 5.963, 13.716], [-5.882, 3.388, 13.623], [-0.0, 3.39, 13.641], [-2.948, 8.496, 13.76], [-2.942, 11.939, 12.55], [-5.933, 6.766, 12.548], [0.038, 6.762, 12.549], [-4.401, 2.577, 11.316], [-7.379, 7.619, 11.321], [-1.462, 7.627, 11.338], [-5.917, 5.087, 11.317], [-8.796, 10.177, 11.326], [-2.936, 10.206, 11.34], [-7.334, 12.706, 11.319], [-1.478, 2.572, 11.324], [-4.432, 7.634, 11.34], [-0.006, -0.0, 11.359], [-2.939, 5.099, 11.36], [-5.883, 10.184, 11.359], [-5.886, 3.395, 10.119], [-0.002, 3.396, 10.12], [-2.944, 8.492, 10.15], [-7.355, 4.246, 8.925], [-1.471, 4.246, 8.925], [-4.413, 9.342, 8.925], [-5.884, 11.889, 8.925], [-0.0, 1.698, 8.925], [-2.942, 6.794, 8.925], [-4.413, 4.246, 8.925], [-7.355, 9.342, 8.925], [-1.471, 9.342, 8.925], [-2.942, 1.698, 8.925], [-5.884, 6.794, 8.925], [0.0, 6.794, 8.925], [-0.0, 0.0, 7.68], [-2.942, 5.096, 7.68], [-5.884, 10.191, 7.68], [-1.479, 11.044, 6.455], [-4.421, 5.949, 6.455], [-7.363, 11.044, 6.455], [-2.943, 3.39, 6.454], [-5.885, 8.485, 6.454], [-0.001, 8.485, 6.454], [-4.407, 11.045, 6.453], [-7.349, 5.95, 6.453], [-1.465, 5.95, 6.453], [-5.884, 13.588, 6.577], [-0.0, 3.397, 6.577], [-2.942, 8.492, 6.577], [-2.943, 1.7, 5.5], [-5.884, 6.795, 5.5], [-0.001, 6.795, 5.5], [-5.142, 9.759, 15.744], [-2.946, 8.485, 16.25], [-0.736, 7.222, 15.937], [-7.338, 11.026, 16.302], [-5.146, 7.203, 15.933], [-2.951, 5.945, 15.754], [-0.726, 4.674, 15.735], [-7.357, 8.469, 15.742], [-5.163, 4.679, 15.69], [-2.952, 3.411, 16.301], [-0.753, 2.124, 15.744], [-7.374, 5.92, 16.302], [-5.137, 12.309, 15.705], [-2.954, 11.03, 15.922], [-0.742, 9.752, 15.748], [-7.364, 13.563, 15.692], [-5.87, 11.039, 18.4], [-3.687, 9.769, 18.377], [-1.465, 8.487, 18.378], [-8.098, 12.321, 18.389], [-5.894, 8.494, 18.242], [-3.686, 7.204, 18.379], [-1.477, 5.93, 18.245], [-8.102, 9.748, 18.388], [-5.875, 5.936, 18.389], [-3.694, 4.678, 18.401], [-1.46, 3.391, 18.387], [-8.102, 7.226, 18.389], [-5.888, 13.583, 18.172], [-3.691, 12.299, 18.388], [-1.466, 11.037, 18.243], [-8.099, 14.839, 18.402], [-6.625, 12.306, 20.6], [-4.419, 11.032, 20.6], [-2.213, 9.759, 20.6], [-0.006, 8.485, 20.6], [-6.625, 9.759, 20.6], [-4.419, 8.485, 20.6], [-2.213, 7.211, 20.6], [-0.006, 5.937, 20.6], [-6.625, 7.211, 20.6], [-4.419, 5.937, 20.6], [-2.213, 4.663, 20.6], [-0.006, 3.389, 20.6], [-6.625, 4.663, 20.6], [-4.419, 3.389, 20.6], [-2.213, 2.116, 20.6], [-0.006, 0.842, 20.6], [-5.154, 9.759, 22.788], [-2.948, 8.485, 22.788], [-0.742, 7.211, 22.788], [-7.361, 11.032, 22.788], [-5.154, 7.211, 22.788], [-2.948, 5.937, 22.788], [-0.742, 4.663, 22.788], [-7.361, 8.485, 22.788], [-5.154, 4.663, 22.788], [-2.948, 3.389, 22.788], [-0.742, 2.116, 22.788], [-7.361, 5.937, 22.788], [-5.154, 12.306, 22.788], [-2.948, 11.032, 22.788], [-0.742, 9.759, 22.788], [-7.361, 13.58, 22.788]]}, "structure_relaxed_by_DFT": {"cell_angstrom": [[0.0, 10.191, 0.0], [-8.826, 5.095, 0.0], [0.0, 0.0, 28.288]], "elements": ["Ti", "Ti", "Ti", "Ti", "Ti", "Ti", "Ti", "Ti", "Ti", "Al", "Al", "Al", "C", "C", "C", "Ti", "Ti", "Ti", "Ti", "Ti", "Ti", "Ti", "Ti", "Ti", "Al", "Al", "Al", "C", "C", "C", "Ti", "Ti", "Ti", "Ti", "Ti", "Ti", "Ti", "Ti", "Ti", "Al", "Al", "Al", "C", "C", "C", "Ti", "Ti", "Ti", "Ti", "Ti", "Ti", "Ti", "Ti", "Ti", "Al", "Al", "Al", "C", "C", "C", "Rh", "Rh", "Rh", "Rh", "Rh", "Rh", "Rh", "Rh", "Rh", "Rh", "Rh", "Rh", "Rh", "Rh", "Rh", "Rh", "Rh", "Rh", "Rh", "Rh", "Rh", "Rh", "Rh", "Rh", "Rh", "Rh", "Rh", "Rh", "Rh", "Rh", "Rh", "Rh", "Rh", "Rh", "Rh", "Rh", "Rh", "Rh", "Rh", "Rh", "Rh", "Rh", "Rh", "Rh", "Rh", "Rh", "Rh", "Rh", "Rh", "Rh", "Rh", "Rh", "Rh", "Rh", "Rh", "Rh", "Rh", "Rh", "Rh", "Rh", "Rh", "Rh", "Rh", "Rh"], "positions_angstrom": [[-1.485, 0.839, 13.722], [-4.405, 5.953, 13.703], [-7.345, 11.029, 13.867], [-2.936, 3.41, 13.867], [-5.87, 8.481, 13.724], [-0.014, 8.491, 13.702], [-4.408, 11.028, 13.703], [-7.363, 5.93, 13.867], [-1.473, 5.964, 13.724], [-5.882, 3.392, 13.614], [0.001, 3.393, 13.605], [-2.943, 8.494, 13.772], [-2.939, 11.944, 12.545], [-5.932, 6.767, 12.545], [0.045, 6.762, 12.545], [-4.401, 2.561, 11.313], [-7.36, 7.629, 11.313], [-1.466, 7.636, 11.353], [-5.902, 5.098, 11.313], [-8.813, 10.191, 11.314], [-2.939, 10.199, 11.353], [-7.348, 12.719, 11.313], [-1.479, 2.558, 11.312], [-4.422, 7.641, 11.354], [-0.002, -0.001, 11.346], [-2.941, 5.096, 11.346], [-5.884, 10.188, 11.347], [-5.884, 3.396, 10.12], [0.0, 3.396, 10.117], [-2.942, 8.492, 10.143], [-7.355, 4.246, 8.925], [-1.471, 4.246, 8.925], [-4.413, 9.342, 8.925], [-5.884, 11.889, 8.925], [0.0, 1.698, 8.925], [-2.942, 6.794, 8.925], [-4.413, 4.246, 8.925], [-7.355, 9.342, 8.925], [-1.471, 9.342, 8.925], [-2.942, 1.698, 8.925], [-5.884, 6.794, 8.925], [0.0, 6.794, 8.925], [-0.0, 0.0, 7.68], [-2.942, 5.096, 7.68], [-5.884, 10.191, 7.68], [-1.479, 11.044, 6.455], [-4.421, 5.949, 6.455], [-7.363, 11.044, 6.455], [-2.943, 3.39, 6.454], [-5.885, 8.485, 6.454], [-0.001, 8.485, 6.454], [-4.407, 11.045, 6.453], [-7.349, 5.95, 6.453], [-1.465, 5.95, 6.453], [-5.884, 13.588, 6.577], [-0.0, 3.397, 6.577], [-2.942, 8.492, 6.577], [-2.943, 1.7, 5.5], [-5.884, 6.795, 5.5], [-0.001, 6.795, 5.5], [-5.142, 9.765, 15.794], [-2.945, 8.488, 16.22], [-0.741, 7.226, 15.909], [-7.352, 11.032, 16.252], [-5.14, 7.212, 15.905], [-2.952, 5.947, 15.797], [-0.73, 4.672, 15.7], [-7.358, 8.479, 15.706], [-5.157, 4.677, 15.688], [-2.944, 3.399, 16.251], [-0.746, 2.125, 15.704], [-7.364, 5.938, 16.252], [-5.14, 12.31, 15.693], [-2.952, 11.027, 15.898], [-0.74, 9.753, 15.794], [-7.363, 13.574, 15.688], [-5.877, 11.038, 18.333], [-3.685, 9.769, 18.334], [-1.466, 8.489, 18.334], [-8.096, 12.32, 18.333], [-5.897, 8.49, 18.22], [-3.684, 7.207, 18.334], [-1.47, 5.93, 18.222], [-8.098, 9.754, 18.332], [-5.876, 5.938, 18.332], [-3.687, 4.674, 18.332], [-1.465, 3.392, 18.332], [-8.097, 7.222, 18.333], [-5.886, 13.584, 18.21], [-3.688, 12.301, 18.332], [-1.467, 11.044, 18.219], [-8.096, 14.848, 18.332], [-6.622, 12.309, 20.558], [-4.416, 11.035, 20.558], [-2.21, 9.761, 20.558], [-0.003, 8.488, 20.558], [-6.622, 9.761, 20.558], [-4.416, 8.488, 20.558], [-2.21, 7.214, 20.558], [-0.003, 5.94, 20.558], [-6.622, 7.214, 20.558], [-4.416, 5.94, 20.558], [-2.21, 4.666, 20.558], [-0.003, 3.392, 20.558], [-6.622, 4.666, 20.558], [-4.416, 3.392, 20.558], [-2.21, 2.118, 20.558], [-0.003, 0.844, 20.558], [-5.152, 9.761, 22.745], [-2.945, 8.488, 22.745], [-0.739, 7.214, 22.745], [-7.358, 11.035, 22.745], [-5.152, 7.214, 22.745], [-2.945, 5.94, 22.745], [-0.739, 4.666, 22.745], [-7.358, 8.488, 22.745], [-5.152, 4.666, 22.745], [-2.945, 3.392, 22.745], [-0.739, 2.118, 22.745], [-7.358, 5.94, 22.745], [-5.152, 12.309, 22.745], [-2.945, 11.035, 22.745], [-0.739, 9.761, 22.745], [-7.358, 13.583, 22.745]]}, "work_of_adhesion_is_capped": "The calculated work to part is larger than the metal's own work of cohesion, so the work of adhesion is the latter. The work to part is the interface's, and a margin of under about 0.1 J/m² doesn't settle which would break first.", "notes_on_the_results": {"known_limit": "The work to part is the strained film's, while the metal's surface energy is the unstrained one. The contact angle, the cap on the work of adhesion and any interface energy therefore mix the two, and may be biased where the strain changes the film's area by over 5%, as it does in this cell. The size of that bias wasn't calculated. ", "warnings": ["By PET-MAD's energies of known phases, these two would react, by 0.59 eV an atom. This is their contact before any new phase has grown."]}, "run_times": ["search of a film's placings with PET-MAD (124 atoms): 103 s on 16 vCPUs (Intel Xeon).", "r²SCAN+rVV10 relaxation of a slab, 5 runs (60 to 124 atoms): 69 to 1,461 s each on 16 vCPUs (AMD EPYC, Intel Xeon)."]}